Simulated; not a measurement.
{"title": "Selective deposition: Mo(CO)₆ [hexacarbonylmolybdenum] on a layer of the inhibitor SiMe₃(NMe₂) [(dimethylamino)trimethylsilane] on amorphous Al₂O₃ with 7.2 OH per nm²", "layer": {"each_molecule_binds_by": "SiMe₃(NMe₂) + H* → SiC₃H₉* + C₂H₇N", "molecules_in_the_full_cell": 3, "molecules_per_nm2": 2.7, "note": "The layer is taken as given here, whether or not it would form and last at a process's temperature."}, "notation": "A star marks what is bound to the surface, and an inhibitor's group is written as its formula in square brackets.", "series": [{"series": "Selective deposition: Mo(CO)₆ [hexacarbonylmolybdenum] on a layer of SiMe₃(NMe₂) [(dimethylamino)trimethylsilane] on each surface", "what_changes": "the surface"}, {"series": "Selective deposition: each precursor on a layer of SiMe₃(NMe₂) [(dimethylamino)trimethylsilane] on amorphous Al₂O₃ with 7.2 OH per nm²", "what_changes": "the precursor"}, {"series": "Selective deposition: Mo(CO)₆ [hexacarbonylmolybdenum] on a layer of each inhibitor on amorphous Al₂O₃ with 7.2 OH per nm²", "what_changes": "the inhibitor"}], "method": {"slab": "The slab was cut from a glass that the learned potential PET-MAD-S 1.6 quenched from the melt, and that r²SCAN+rVV10 relaxed to zero stress. Its lower part is held, and carries three split water molecules. That potential placed the water, and annealed the slab, and r²SCAN+rVV10 then chose among several forms. Learned potentials proposed the layer's packing. For this record DFT relaxed all but the 52 held atoms of the slab's 147 (Al₃₆Si₃C₉H₃₈O₆₁), in a periodic cell of 10.36 by 10.70 Å at 90° (1.11 nm²) that is 32.5 Å high. Those atoms and that height are the full layer's.", "dft": "Plane-wave PAW DFT in our DFT code, with a cutoff of 540 eV (around which the plane waves fade out), the Γ point alone, Gaussian smearing of 0.01 eV and a dipole correction. Each gas is one molecule in a box, at the same cutoff. Structures were converged on r²SCAN+rVV10's own forces, to 0.05 eV/Å, or at worst 0.1, unless a doubt says otherwise, by our optimiser, in which a learned potential only chooses the next point. Each energy is then a single point with a search for lower electronic states, magnetic ones included. The values in HSE06-D3(BJ), optB88-vdW, rev-vdW-DF2 and ωB97M-V are such single points on r²SCAN+rVV10's structures, and not those methods' own minima or saddles. VASP 6.6.1 repeated r²SCAN+rVV10's single points, with its own PAW datasets and a cutoff of 600 eV.", "search": "The structures were proposed by the potential PET-MAD (PET-MAD-S 1.6, learned from r²SCAN without spin), with D3(BJ) added. For binding, the whole precursor was dropped on the layer from up to 32 starts, and the lowest were briefly annealed with the layer. A reaction's own start counts as bound too, unless the potential's way in to it has a hump that would hinder it. A lower start behind such a hump is noted, or listed as a reaction if it binds by over 1.8 eV. Each search's energies count from the lowest, in DFT, of a few forms of the layer alone, among them any lower one that it had itself made. These reactions were searched, unless a note says otherwise: up to three sorts with the face itself, at the roomiest places that the layer leaves, and the likeliest of a few sorts of attack on the inhibitor. For each, the precursor was lowered into the layer from up to 32 starts, held with its bonds half made, and annealed. The lowest structures were climbed to saddles, or scanned along those bonds. Where the top was low, the precursor was also drawn back out by stages, to look for a higher point on its way in. DFT then converged the best path's top and its products, but didn't follow the path between them. A saddle has a negative curvature in DFT along the reacting bonds, and may have soft unstable motions besides. Where none was reached, the top is a structure that springs held, without the springs' energy, which can lie above or below the true saddle. Where the way in has a top too, the values are for the one whose free energy at 500 K is estimated to be higher, and each rate takes whichever is higher by its own method and temperature. A second learned potential also annealed some of the best structures, and its structure is used where DFT found that clearly lower. A lower pose or path, or another reaction altogether, may exist.", "warnings": "The optimiser's points go through the program's interface for dynamics, which can warn of a trajectory's energy whenever the search jumps to an unrelated structure. A real change of electronic state at a given structure shows against its single point, and is then listed as a doubt.", "states": "All of these are r²SCAN+rVV10's, unless a key names another method. An atom's number is its place in the cell, and a bonded neighbour is any atom within about 1.3 times the sum of the covalent radii, which at a saddle can be a mere contact. Energies count from the surface before the step, with any arriving gas far away. A slab's gap and edges are those of the whole thin slab at its k-points, surface states and underside included, so they aren't the material's own. The dipole is the whole cell's, and is positive where its positive end is on top. The room above a site is the mean distance to the inhibitors' nearest heavy atom from points 1.5, 3 and 4.5 Å above it, each counted up to 6 Å. Positions are those of the precursor and the atoms that hold it, with the vacuum along +z.", "rates": "Rates are by transition-state theory, from each named method's energies on r²SCAN+rVV10's structures, with a value for each temperature. The spread is the range of the methods' logarithms. rev-vdW-DF2 and optB88-vdW are close kin, so their agreement shows little. Gases are ideal, with their translation, rigid rotation, symmetry number and spin. Calculated vibrations are r²SCAN+rVV10's harmonic ones, of the whole molecule and of the surface's light atoms that it engages. A small imaginary one counts as real, and any under 50 cm⁻¹ is raised to that. Estimated vibrations come from a rule of ours, which turns a gas's rigid motions into soft vibrations and is fitted to calculated ones, so their prefactors are only typical ones. On 919 calculated states, most of them outside that fit, it misses the free energy's thermal part by 12% on average (about 13-fold in a rate at 280 °C), and by far more with bulky ligands, so it's shifted to match a like calculated state where there is one. For a bulky precursor that is bonded or reacting on an insulator's layer, that shift instead comes from fits of ours to how tightly its structure is held, made on about 4,000 calculated states. With each face left out in turn, they miss those states' thermal part by 5% on average (about threefold in a rate at 250 °C). They're less sure in the most crowded states, and at a top that is no saddle. Every site is taken to cover 0.2 nm², to match the calculated one, to ignore its neighbours and to trap each molecule that strikes it while it's empty. Desorption follows from that by detailed balance. “At once” marks a constant over kT/h, about 10¹³ s⁻¹, where this theory fails and no spread is given. A reaction's rate is how fast an unreacted site is converted for good, if that were its only reaction. A product can fall back until its by-product leaves, or until a further step uses it up, which is assumed to take a second. Only the time that a site spends unreacted is counted, so a rate can exceed that step's. The rate includes the wait for a molecule, so it can't exceed the collisions, and methods that all reach that limit may still differ on the barrier. Tunnelling, other conformers and a weakly bound molecule's free gliding are left out, so the spread isn't the whole error. These are single steps on an ideal face, and not rates of growth."}, "known_errors": ["This method's transition states missed our check against measurements: r²SCAN+rVV10 put 18 of 19, mostly of small molecules on silicon and metals, lower against the gas than experiments do, and was off by 0.38 eV on average (76% of their mean size, or 3.7 decades in a rate at 250 °C), and rev-vdW-DF2 by 0.30 eV (59%). A second check judged r²SCAN+rVV10's mean errors by pass marks that we fixed beforehand. Its measurements are mostly of small molecules, and its desorptions mostly of weakly bound ones, near 200 K. The 55 free-energy barriers to desorption from metals were 22% off, mostly too high, which passes, but is no better than guessing one value for all (rev-vdW-DF2 was 30% off, mostly too low, and misses). Without Au and Ag r²SCAN+rVV10's error is 32%, which would miss. The 31 on bare oxides and graphite were 18% off, which passes (rev-vdW-DF2 was 29% off, and misses). The 20 prefactors of desorption were 1.5 decades off, mostly too high, which only just passes, but is no better than guessing one value for all. The 16 free-energy barriers to a first reaction on metals were 26% off, mostly too low, which misses (rev-vdW-DF2 was 26% off, mostly too low, and misses). The 14 free-energy barriers to a layer's decomposition on metals were 51% off, mostly too high, which misses, and is no better than guessing one value for all (rev-vdW-DF2 was 50% off, and misses). The worst was four times too high, in a perfect layer that left its fragments no free site, and 3 more layers gave no value. The 10 chances that a precursor reacts at a collision were 4.2 decades off, too high in 8, which misses, and is no better than guessing one value for all (rev-vdW-DF2 was 4.0 decades off, too high in 8, and misses). About half of those references are our estimates from the dose that saturates a face, whereas the calculation is for its best site. The 12 chances that H₂ or CH₄ reacts at a collision with a metal were 1.6 decades off, too high in 12, which passes (rev-vdW-DF2 was 1.0 decades off, too high in 10, and passes). The 43 full layers' densities were 27% off, which misses. On metals the outcome was right for 42 of 43 molecules that react on heating, and 18 of 27 that leave whole, which misses. Another 5 of its slowest cases hadn't ended. No rate was checked for a precursor of Mo, Ru or Hf, on a native oxide, or for any precursor on a layer.", "The layer is one packing in a small periodic cell, on an ideal slab, and a missing molecule repeats in every cell. A real layer has a range of gaps, and boundaries and dirt, and can spread aside to make room. A co-reactant can also change it, as by hydrolysing a silane's remaining ligands. So these numbers don't say whether a real film grows. No barrier in a layer has been checked against a measurement.", "Forty cases on layers were searched again, from another seed and with twice the effort. In r²SCAN+rVV10, 76 bound states moved by 0.06 eV on average (5% of the binding), and three were lower by 0.2 to 0.9 eV. 126 reactions' tops moved by 0.15 eV (13% of their mean distance from the gas's level): 12 were lower by 0.2 to 1.3 eV, and 14 higher by 0.2 to 1.0. So the fastest rate at 250 °C moved over a hundredfold on 17 of 75 faces. Both searches share their potentials and their rules for sites, and can miss the same path.", "Outside the rates, energies are electronic ones, extrapolated to no smearing, with no zero-point, thermal or entropy terms and no spin–orbit coupling. They hold for this slab and coverage, and the slab's size wasn't varied for this case.", "These are calculated steps on ideal slabs, and no forecast of whether or where a film grows, even where the methods agree. A rule that we built on such steps called 22 of 50 published cases of selective deposition rightly (44%), where always saying “no selectivity” gets 25.", "The Al₂O₃ slab isn't in its lowest form. The values here count from the slab as it was prepared, unless they say otherwise."], "doubts": ["This is one patch of 1.1 nm² of one glass, whose sites differ from each other and from other patches'."], "on_the_full_layer": {"the_layer_alone": {"room_above_the_roomiest_site_Å": 3.3, "gap_eV": {"r²SCAN+rVV10": 4.08, "HSE06-D3(BJ)": 4.98}, "band_edges_from_the_vacuum_eV": {"r²SCAN+rVV10": {"highest_filled": -6.45, "lowest_empty": -2.37}, "HSE06-D3(BJ)": {"highest_filled": -7.12, "lowest_empty": -2.15}}, "dipole_e_Å": -0.4}, "binding": {"value": {"quantity": "adsorption energy of the whole precursor, which is negative where it binds", "eV": {"r²SCAN+rVV10": -0.63, "HSE06-D3(BJ)": -0.71, "optB88-vdW": -0.83, "rev-vdW-DF2": -0.53, "ωB97M-V": -0.67, "r²SCAN+rVV10 in VASP": -0.63}, "agreement": "The slab's 5 methods with dispersion agree on the sign, and span 0.30 eV, or 48% of r²SCAN+rVV10's value."}, "held_by": "hydrogen bonding of its O to the face's H", "shortest_distances_Å": {"its O to the face's H": 2.19}, "height_of_its_Mo_above_the_undisturbed_layer's_highest_heavy_atom_Å": 1.5, "bader_charge_of_the_bound_molecule_e": -0.03}, "reactions": [{"sort": "loss of its CO to the gas", "equation": "Mo(CO)₆ → Mo(CO)₅* + CO"}], "not_searched": ["No attack on the inhibitor was searched, since none of the usual sorts suits it and this precursor."], "rates": {"celsius": [150, 250, 350], "gas_pressure_Pa": 10, "log10_collisions_with_a_site_per_second": [4.2, 4.2, 4.1], "the_whole_molecule": {"vibrations": "estimated", "entropy_of_adsorption_J_per_mol_K_at_250_C_and_1_bar": -162, "desorption": {"log10_prefactor_per_second_at_250_C": 16.4, "arrhenius_activation_energy_eV_at_250_C": {"r²SCAN+rVV10": 0.51, "rev-vdW-DF2": 0.42, "optB88-vdW": 0.71, "HSE06-D3(BJ)": 0.6, "ωB97M-V": 0.56}, "log10_rate_constant_per_second": {"r²SCAN+rVV10": [10.3, 11.5, 12.3], "rev-vdW-DF2": [11.4, 12.4, 13.0], "optB88-vdW": [7.9, 9.6, 10.6], "HSE06-D3(BJ)": [9.3, 10.7, 11.6], "ωB97M-V": [9.7, 11.0, 11.9], "spread": [3.5, 2.8, 2.4]}}, "log10_share_of_sites_taken_if_it_did_not_react": {"r²SCAN+rVV10": [-6.1, -7.3, -8.2], "rev-vdW-DF2": [-7.2, -8.2, -8.9], "optB88-vdW": [-3.7, -5.4, -6.5], "HSE06-D3(BJ)": [-5.1, -6.5, -7.5], "ωB97M-V": [-5.5, -6.9, -7.8], "spread": [3.5, 2.8, 2.4]}}, "reactions": [{"equation": "Mo(CO)₆ → Mo(CO)₅* + CO"}]}}, "on_the_layer_with_one_molecule_missing": {"the_layer_alone": {"room_above_the_roomiest_site_Å": 4.3, "gap_eV": {"r²SCAN+rVV10": 4.16, "HSE06-D3(BJ)": 5.06}, "band_edges_from_the_vacuum_eV": {"r²SCAN+rVV10": {"highest_filled": -6.48, "lowest_empty": -2.32}, "HSE06-D3(BJ)": {"highest_filled": -7.15, "lowest_empty": -2.1}}, "dipole_e_Å": -0.36}, "binding": {"value": {"quantity": "adsorption energy of the whole precursor, which is negative where it binds", "eV": {"r²SCAN+rVV10": -0.69, "HSE06-D3(BJ)": -0.75, "optB88-vdW": -0.86, "rev-vdW-DF2": -0.5, "ωB97M-V": -0.75, "r²SCAN+rVV10 in VASP": -0.7}, "agreement": "The slab's 5 methods with dispersion agree on the sign, and span 0.36 eV, or 52% of r²SCAN+rVV10's value."}, "held_by": "hydrogen bonding of its O to the face's H", "shortest_distances_Å": {"its O to the face's H": 2.27}, "height_of_its_Mo_above_the_undisturbed_layer's_highest_heavy_atom_Å": 0.0, "bader_charge_of_the_bound_molecule_e": -0.04}, "reactions": [{"sort": "loss of its CO to the gas", "equation": "Mo(CO)₆ → Mo(CO)₅* + CO", "outcome": "DFT converged a saddle, which in the learned potential leads from the whole precursor to the products. On the way in between the inhibitors, the potential found no hump that lay above both its own top of the reaction and a level 1.1 eV under the gas.", "values": [{"quantity": "energy of the saddle, from the layer and the gas apart", "eV": {"r²SCAN+rVV10": 0.6, "HSE06-D3(BJ)": 0.54, "optB88-vdW": 0.39, "rev-vdW-DF2": 0.8, "ωB97M-V": 0.55, "r²SCAN+rVV10 in VASP": 0.58}, "agreement": "The slab's 5 methods with dispersion agree on the sign, and span 0.41 eV, or 68% of r²SCAN+rVV10's value."}, {"quantity": "barrier, from the bound precursor to the saddle", "eV": {"r²SCAN+rVV10": 1.29, "HSE06-D3(BJ)": 1.29, "optB88-vdW": 1.24, "rev-vdW-DF2": 1.3, "ωB97M-V": 1.3, "r²SCAN+rVV10 in VASP": 1.28}, "agreement": "The slab's 5 methods with dispersion span 0.06 eV, or 5% of r²SCAN+rVV10's value."}, {"quantity": "reaction energy with all the products on the surface, from the layer and the gas apart", "eV": {"r²SCAN+rVV10": -0.26, "HSE06-D3(BJ)": -0.31, "optB88-vdW": -0.49, "rev-vdW-DF2": -0.02, "ωB97M-V": -0.4, "r²SCAN+rVV10 in VASP": -0.28}, "agreement": "The slab's 5 methods with dispersion agree on the sign, and span 0.47 eV, or 181% of r²SCAN+rVV10's value."}, {"quantity": "reaction energy with its last product in the gas, from the layer and the gas apart", "eV": {"r²SCAN+rVV10": 0.04, "HSE06-D3(BJ)": 0.02, "optB88-vdW": -0.11, "rev-vdW-DF2": 0.24, "ωB97M-V": -0.09, "r²SCAN+rVV10 in VASP": 0.03}, "agreement": "The slab's 5 methods with dispersion disagree on the sign, and span 0.35 eV, about a value near zero."}], "states": [{"state": "the reaction's top", "energy_eV": 0.6, "lengths_Å": {"Mo136–O107": 2.81, "Mo136–C141": 2.8}, "height_of_its_Mo_above_the_undisturbed_layer's_highest_heavy_atom_Å": -0.9, "bonded_neighbours_Å": {"O107": "H108 0.96, Al73 1.81", "Mo136": "C143 1.94, C137 2.02, C145 2.03, C147 2.06, C139 2.07", "C141": "O142 1.13"}, "bader_charges_e": {"O107": -1.38, "Mo136": 1.46, "C141": 1.11}, "gap_eV": {"r²SCAN+rVV10": 2.51, "HSE06-D3(BJ)": 3.24}, "dipole_e_Å": -0.77}, {"state": "the products on the surface", "energy_eV": -0.26, "lengths_Å": {"Mo136–O107": 2.29, "Mo136–C141": 4.99}, "height_of_its_Mo_above_the_undisturbed_layer's_highest_heavy_atom_Å": -1.3, "bonded_neighbours_Å": {"O107": "H108 0.97, Al73 1.86, Mo136 2.29", "Mo136": "C143 1.96, C139 2.00, C137 2.02, C147 2.06, C145 2.08, O107 2.29", "C141": "O142 1.12"}, "bader_charges_e": {"O107": -1.38, "Mo136": 1.51, "C141": 1.22}, "gap_eV": {"r²SCAN+rVV10": 2.78, "HSE06-D3(BJ)": 3.51}, "dipole_e_Å": -0.71}, {"state": "the surface without what leaves", "energy_eV": 0.04, "lengths_Å": {"Mo136–O107": 2.29}, "height_of_its_Mo_above_the_undisturbed_layer's_highest_heavy_atom_Å": -1.4, "bonded_neighbours_Å": {"O107": "H108 0.97, Al73 1.86, Mo136 2.29", "Mo136": "C143 1.97, C139 2.00, C137 2.03, C147 2.05, C145 2.08, O107 2.29"}, "bader_charges_e": {"O107": -1.37, "Mo136": 1.51}, "gap_eV": {"r²SCAN+rVV10": 2.79, "HSE06-D3(BJ)": 3.51}, "dipole_e_Å": -0.67}], "positions_Å": {"the reaction's top": "Al73 2.87 8.34 14.93; O107 3.10 8.45 16.73; H108 2.85 7.63 17.16; Mo136 4.36 9.51 19.00; C137 5.47 11.16 18.68; O138 5.98 12.19 18.63; C139 5.55 8.10 18.05; O140 6.19 7.23 17.68; C141 3.19 11.46 17.38; O142 3.00 12.57 17.42; C143 5.44 9.16 20.57; O144 6.07 8.93 21.51; C145 3.28 10.68 20.27; O146 2.78 11.26 21.11; C147 3.13 8.02 19.72; O148 2.48 7.27 20.29"}}], "not_searched": ["No attack on the inhibitor was searched, since none of the usual sorts suits it and this precursor."], "rates": {"celsius": [150, 250, 350], "gas_pressure_Pa": 10, "log10_collisions_with_a_site_per_second": [4.2, 4.2, 4.1], "the_whole_molecule": {"vibrations": "estimated", "entropy_of_adsorption_J_per_mol_K_at_250_C_and_1_bar": -162, "desorption": {"log10_prefactor_per_second_at_250_C": 16.4, "arrhenius_activation_energy_eV_at_250_C": {"r²SCAN+rVV10": 0.58, "rev-vdW-DF2": 0.38, "optB88-vdW": 0.74, "HSE06-D3(BJ)": 0.63, "ωB97M-V": 0.64}, "log10_rate_constant_per_second": {"r²SCAN+rVV10": [9.5, 10.9, 11.7], "rev-vdW-DF2": [11.8, 12.7, "at once"], "optB88-vdW": [7.6, 9.3, 10.4], "HSE06-D3(BJ)": [8.9, 10.3, 11.3], "ωB97M-V": [8.8, 10.3, 11.2], "spread": [4.2, 3.4, null]}}, "log10_share_of_sites_taken_if_it_did_not_react": {"r²SCAN+rVV10": [-5.3, -6.7, -7.6], "rev-vdW-DF2": [-7.6, -8.6, -9.2], "optB88-vdW": [-3.4, -5.1, -6.3], "HSE06-D3(BJ)": [-4.7, -6.2, -7.2], "ωB97M-V": [-4.6, -6.1, -7.1], "spread": [4.2, 3.5, 2.9]}}, "reactions": [{"equation": "Mo(CO)₆ → Mo(CO)₅* + CO", "vibrations": "calculated and estimated", "over_its_transition_state_from_the_bound_molecule": {"log10_prefactor_per_second_at_250_C": 11.4, "arrhenius_activation_energy_eV_at_250_C": {"r²SCAN+rVV10": 1.27, "rev-vdW-DF2": 1.28, "optB88-vdW": 1.23, "HSE06-D3(BJ)": 1.27, "ωB97M-V": 1.29}, "log10_rate_constant_per_second": {"r²SCAN+rVV10": [-3.8, -0.9, 1.1], "rev-vdW-DF2": [-3.9, -1.0, 1.0], "optB88-vdW": [-3.2, -0.4, 1.5], "HSE06-D3(BJ)": [-3.8, -0.9, 1.1], "ωB97M-V": [-4.0, -1.0, 1.0], "spread": [0.8, 0.6, 0.5]}}, "log10_reverse_rate_constant_per_second": {"r²SCAN+rVV10": [1.6, 3.5, 4.8], "rev-vdW-DF2": [2.0, 3.8, 5.1], "optB88-vdW": [1.3, 3.3, 4.7], "HSE06-D3(BJ)": [1.6, 3.5, 4.8], "ωB97M-V": [0.4, 2.6, 4.0], "spread": [1.6, 1.2, 1.1]}, "desorption_of_its_by_product": {"log10_prefactor_per_second_at_250_C": 14.8, "arrhenius_activation_energy_eV_at_250_C": {"r²SCAN+rVV10": 0.19, "optB88-vdW": 0.28, "HSE06-D3(BJ)": 0.23, "ωB97M-V": 0.21}, "log10_rate_constant_per_second": {"r²SCAN+rVV10": [12.5, 12.9, "at once"], "rev-vdW-DF2": [12.8, "at once", "at once"], "optB88-vdW": [11.5, 12.1, 12.6], "HSE06-D3(BJ)": [12.0, 12.6, 12.9], "ωB97M-V": [12.3, 12.8, 13.1], "spread": [1.3, null, null]}}, "log10_chance_that_a_colliding_molecule_reacts_before_it_leaves": {"r²SCAN+rVV10": [-13.3, -11.7, -10.6], "rev-vdW-DF2": [-15.7, -13.7, -12.3], "optB88-vdW": [-10.8, -9.7, -9.0], "HSE06-D3(BJ)": [-12.6, -11.2, -10.2], "ωB97M-V": [-12.7, -11.3, -10.3], "spread": [4.9, 4.0, 3.3]}, "log10_rate_per_site_per_second": {"r²SCAN+rVV10": [-9.1, -7.6, -6.5], "rev-vdW-DF2": [-11.5, -9.5, -8.2], "optB88-vdW": [-6.6, -5.6, -4.8], "HSE06-D3(BJ)": [-8.4, -7.0, -6.1], "ωB97M-V": [-8.5, -7.1, -6.2], "spread": [4.9, 3.9, 3.4]}}]}}, "run_times": ["annealing of the layer with the learned potential PET-MAD and D3(BJ), 2 runs (135 to 147 atoms): 353 to 649 s each on 16 vCPUs (AMD EPYC, Intel Xeon).", "search for the precursor's poses on the layer with the learned potential PET-MAD and D3(BJ), 2 runs (148 to 160 atoms): 1,036 to 1,059 s each on 16 vCPUs (AMD EPYC).", "search for the precursor's reaction in the layer with the learned potential PET-MAD and D3(BJ), 2 runs (148 to 160 atoms): 3,897 to 3,899 s each on 16 vCPUs (AMD EPYC).", "r²SCAN+rVV10 relaxation of a molecule in our DFT code, with the learned potential PET-MAD choosing the steps, 2 runs (2 to 13 atoms): 14 to 85 s each on 8 vCPUs (AMD EPYC).", "r²SCAN+rVV10 single point of a molecule in our DFT code, with a search for lower electronic states, 2 runs (2 to 13 atoms): 18 to 46 s each on 8 vCPUs (AMD EPYC).", "r²SCAN+rVV10 relaxation in our DFT code, with the learned potential PET-MAD choosing the steps, 17 runs (135 to 160 atoms): 26 to 182 s each on 16 vCPUs (AMD EPYC, Intel Xeon).", "anneals by molecular dynamics, and relaxations with a learned potential, and not DFT, 4 runs (148 to 160 atoms): 85 to 252 s each on one shared H100.", "r²SCAN+rVV10 single point in our DFT code, with a search for lower electronic states, 10 runs (135 to 160 atoms): 55 to 118 s each on 16 vCPUs (AMD EPYC).", "r²SCAN+rVV10 search for a saddle in our DFT code, with the learned potential PET-MAD choosing the steps, 3 runs (148 to 160 atoms): 139 to 800 s each on 16 vCPUs (AMD EPYC).", "rev-vdW-DF2 single point in our DFT code, with a search for lower electronic states, 2 runs (135 to 147 atoms): 52 to 55 s each on 16 vCPUs (AMD EPYC).", "optB88-vdW single point in our DFT code, with a search for lower electronic states, 2 runs (135 to 147 atoms): 46 to 55 s each on 16 vCPUs (AMD EPYC).", "HSE06-D3(BJ) single point in our DFT code, with a search for lower electronic states, 2 runs (135 to 147 atoms): 12 to 15 s each on one H200.", "ωB97M-V single point in our DFT code, with a search for lower electronic states, 2 runs (135 to 147 atoms): 26 to 36 s each on one H200.", "rev-vdW-DF2 single point of a molecule in our DFT code, with a search for lower electronic states, 2 runs (2 to 13 atoms): 12 to 25 s each on 8 vCPUs (AMD EPYC).", "optB88-vdW single point of a molecule in our DFT code, with a search for lower electronic states, 2 runs (2 to 13 atoms): 10 to 25 s each on 8 vCPUs (AMD EPYC).", "HSE06-D3(BJ) single point of a molecule in our DFT code, with a search for lower electronic states (13 atoms): 9 s on one H200.", "ωB97M-V single point of a molecule in our DFT code, with a search for lower electronic states (13 atoms): 17 s on one H200.", "HSE06-D3(BJ) single point of a molecule in our DFT code, with a search for lower electronic states (2 atoms): 11 s on 8 vCPUs (AMD EPYC).", "ωB97M-V single point of a molecule in our DFT code, with a search for lower electronic states (2 atoms): 28 s on 8 vCPUs (AMD EPYC).", "rev-vdW-DF2 single points on 4 structures in our DFT code, with a search for lower electronic states, 2 runs (148 to 160 atoms): 185 to 313 s each on 16 vCPUs (AMD EPYC).", "optB88-vdW single points on 4 structures in our DFT code, with a search for lower electronic states, 2 runs (148 to 160 atoms): 234 to 241 s each on 16 vCPUs (AMD EPYC, Intel Xeon).", "HSE06-D3(BJ) single points on 4 structures in our DFT code, with a search for lower electronic states, 2 runs (148 to 160 atoms): 56 to 74 s each on one H200.", "ωB97M-V single points on 4 structures in our DFT code, with a search for lower electronic states, 2 runs (148 to 160 atoms): 105 to 144 s each on one H200.", "r²SCAN+rVV10 force constants by finite differences in our DFT code, 2 runs (135 to 148 atoms): 88 to 1,221 s each on 16 vCPUs (AMD EPYC, Intel Xeon).", "r²SCAN+rVV10 force constants by finite differences in our DFT code (13 atoms): 432 s on 8 vCPUs (AMD EPYC)."]}